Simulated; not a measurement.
{"material": "anatase TiO₂ with 2 Ga for Ti and 1 Mo for Ti in 8 formula units, in the lowest arrangement found, stress-free", "wanted": "its permittivity, soft modes and gap, as a capacitor's dielectric", "series": ["anatase TiO₂ with 2 Ga for Ti in 8 formula units, made neutral, in the lowest arrangement found, stress-free: what makes it neutral changes", "anatase TiO₂ with 2 M for Ti and 1 Mo for Ti in 8 formula units, in the lowest arrangement found, stress-free: M changes", "anatase TiO₂ with n times 2 Ga for Ti and 1 Mo for Ti, in the lowest arrangement found, stress-free: the share changes", "anatase TiO₂ with 2 Ga for Ti and 1 M for Ti in 8 formula units, in the lowest arrangement found, stress-free: M changes"], "method": "Plane-wave PAW DFT in VASP 6.6.1 (a patched build, r10 and r13), at 0 K and without spin, in a neutral periodic cell, Ti₅Ga₂MoO₁₆. It has a cutoff of 600 eV, mostly the GW potentials, a correction for Pulay stress, and 8 k-points, moved a quarter of a step off Γ. The learned potential PET-MAD relaxed all 6 distinct arrangements of the added and missing atoms. It then searched for distortions from 190 shaken starts, and PBEsol relaxed its lowest 2 minima and went on from the lowest. The arrangements had two searches, of which the second and longer favoured symmetric ones, and replaced the first only if PBEsol put it 3 meV per formula unit lower. As the cell repeats, its added Ga and Mo atoms form endless sheets of sites under 4 Å apart. Each functional relaxed the atoms and the lattice itself, and went on downhill wherever a vibration at Γ was unstable, alone or with a strain, whose stiffness was taken from the learned potential. So only distortions with this cell's period were tried. Force constants are by central differences: along all 69 directions in PBEsol, and along the soft and polar ones (17 in r²SCAN+rVV10 and 18 in the LDA) in the others, with PBEsol's between the rest. Optical permittivities and Born charges are by perturbation theory, which VASP doesn't have for meta-GGAs. So each permittivity that is labelled r²SCAN+rVV10 has that functional's structure and forces, but PBEsol's optical part and Born charges on that structure. For fields of 1 MV/cm, the atoms are relaxed at fixed strain under the field's forces on their zero-field Born charges, with the symmetry that the field leaves. Gaps are on a finer mesh through Γ. A hybrid's is for the r²SCAN+rVV10 structure, as PBEsol's gap there plus the hybrid's change from it on a coarse mesh. The dielectric-dependent hybrid is PBE0 with its share of exact exchange set to 1 over PBEsol's mean optical permittivity there. In r²SCAN+rVV10 the force on an atom of Ga has a numerical ripple as it crosses the real-space grid. That was measured by sliding the whole crystal rigidly, at one k-point, and taken off the force constants, though some of it remains in the structure and in the values in a field. ", "definitions": "Permittivities are relative and at fixed strain, for one domain with classical ions at 0 K, and have no part from moving walls, hopping defects or carriers. a, b and c are the conventional axes of the ideal anatase structure, as this cell deforms them. Where it shears them, values along a, b and c are along the three perpendicular directions that lie nearest to them. A mean is a third of the trace. A numerical range is for every force constant being 0.1 eV/Å² stiffer or softer, and a permittivity is given as over a value where a direction that carries a dipole is too flat to resolve. The permittivity between two fields is the change in electric displacement over the change in field, each applied to the relaxed cell. An axis's soft mode is the lowest transverse vibration that gives at least a tenth of the ions' permittivity along it, or else the one that gives most. Where several give about a tenth, a slight change in the forces can change which that is. A negative frequency is an imaginary one. A polar distortion is one that allows a polarisation which the ions on their ideal sites wouldn't, and may be only a dopant's off-centring. Shifts are from the nearest ideal sites, less the anions' mean shift. Their polarisation has no part from the electrons, and includes that of the atoms that move around a dopant or vacancy, which isn't ferroelectricity. Space groups hold within 0.012 Å, and coordinations are Hoppe's effective ones. A cell's framework is the bonds of the cations on Ti's sites, up to 1.3 times each one's mean length. The cell counts as its phase while it keeps most of the ideal framework's bonds, gains few others, and keeps roughly its shape, so it may be tilted, distorted, or rebuilt around a dopant.", "known_errors": ["Against measurements, where the first method is judged by marks that were set beforehand. In these checks alone, a cell with any polar distortion counts as having a 1/ε of 0, since none of the measured crystals is ferroelectric.", "1/ε of rutile, anatase, SnO₂ and GeO₂ at room temperature, in r²SCAN+rVV10, PBEsol and the LDA: 7 values are off by a mean 27%, 31% and 21%, or with signs −23%, −31% and −19% (mark 20%). That misses.", "1/ε of rutile, titanates and BaZrO₃ under 50 K, in r²SCAN+rVV10, PBEsol and the LDA: 6 values are off by a mean 32%, 49% and 31%, or with signs −27%, −49% and −2.7% (mark 20%). That misses.", "1/ε between undoped oxides or their axes, in r²SCAN+rVV10, PBEsol and the LDA: 20 changes are off by 23%, 24% and 26% of their mean size (mark 50%); the sign is right in 20, 20 and 20 of 20 (mark 80%). That passes. Scored again afterwards, with each polar cell's own permittivity: 20 changes are off by 24%, 26% and 26% of their mean size; the sign is right in 20, 19 and 20 of 20.", "1/ε with doping or alloying, in rutile, perovskites and MgO, where Al in rutile has only a sign, in r²SCAN+rVV10, PBEsol and the LDA: 7 changes are off by 132%, 122% and 136% of their mean size (mark 50%); the sign is right in 8, 5 and 7 of 10 (mark 80%). That misses. Scored again afterwards, with each polar cell's own permittivity: 7 changes are off by 62%, 72% and 63% of their mean size; the sign is right in 8, 6 and 7 of 10.", "SrTiO₃'s permittivity between ±1 MV/cm at room temperature, from a fit that is probably extrapolated, and which of two directions in rutile a field lowers more, in r²SCAN+rVV10, PBEsol and the LDA: 1 value is off by 39%, 54% and 17%, or with signs 39%, 54% and 17% (mark 30%); the sign is right in 1, 1 and 1 of 1 (mark 100%). That misses.", "Undoped oxides' soft modes at room temperature, in r²SCAN+rVV10, PBEsol and the LDA: 11 values are off by a mean 17%, 27% and 15%, or with signs −14%, −27% and −9% (mark 15%). That misses.", "Undoped oxides' lattice constants at room temperature, in r²SCAN+rVV10, PBEsol and the LDA: 12 values are off by a mean 0.2%, 0.3% and 1.2%, or with signs −0.2%, −0.3% and −1.2% (mark 0.5%). That passes.", "Undoped oxides' optical permittivity, which for the first method is PBEsol's on its structure, in r²SCAN+rVV10, PBEsol and the LDA: 7 values are off by a mean 15%, 16% and 15%, or with signs 15%, 16% and 15% (mark 10%). That misses.", "Undoped oxides' gaps, mostly optical ones, in HSE06, the dielectric-dependent hybrid, r²SCAN+rVV10, PBEsol and the LDA: 18 values are off by a mean 8%, 6%, 29%, 42% and 40%, or with signs −2.6%, 3.0%, −29%, −42% and −40% (mark 10%); 11 changes are off by 38%, 20%, 38%, 48% and 43% of their mean size (mark 50%); the sign is right in 10, 11, 10, 9 and 10 of 11 (mark 80%). That passes.", "A ferroelectric cell's permittivity is that of one frozen domain. So a dopant or strain that makes it more polar can lower it here, and yet raise it at room temperature, by bringing the Curie point nearer. No such permittivity has a check against measurements.", "A finer k-mesh moved a soft mode's force constant by up to 0.1 eV/Å² in rutile, anatase and SrTiO₃, which is about 3% of a permittivity of 100, and 30% of one of 1,000. Equivalent axes can differ by as much. Four cases were repeated whole on finer meshes, which moved their gaps by under 1%.", "In the first 63 repeats in Quantum ESPRESSO, with other potentials, PBEsol's 1/ε differed by a median 3%. Soft crystals differed more: KTaO₃'s permittivity was about 330 here and 2,500 there, and BaO's 109 and 75.", "A doped cell is one arrangement, and not an average over them. So the arrangement, and the cell's shape, can decide the sign of a change, and of a trend with the share.", "The learned potential slightly favours polar forms. Of the first 135 cells that were searched again from another seed, two ended lower, by 1 and 4 meV per formula unit. "], "static_permittivity_along_a_b_c": {"r²SCAN+rVV10": [42.4, 40.0, 22.4], "PBEsol": [46.1, 43.5, 22.8], "LDA": [37.0, 36.6, 21.7]}, "mean_static_permittivity": {"r²SCAN+rVV10": 34.9, "PBEsol": 37.5, "LDA": 31.8}, "optical_permittivity_along_a_b_c": {"PBEsol on the r²SCAN+rVV10 structure": [6.17, 6.23, 5.92], "PBEsol": [6.14, 6.22, 5.92], "LDA": [6.16, 6.23, 5.92]}, "along a (the most polarisable axis in PBEsol)": {"static_permittivity's_numerical_range": {"r²SCAN+rVV10": [41.7, 43.3], "PBEsol": [45.1, 47.2], "LDA": [36.4, 37.5]}, "permittivity_between_fields_of_±1_MV_per_cm": {"r²SCAN+rVV10": 41.9, "PBEsol": 45.3, "LDA": 36.8}, "polarisation_gained_in_each_field_uC_per_cm2": {"r²SCAN+rVV10": [3.67, 3.57], "PBEsol": [4.0, 3.85], "LDA": [3.19, 3.15]}, "energy_stored_in_each_field_J_per_cm3": {"r²SCAN+rVV10": [1.82, 1.75], "PBEsol": [1.98, 1.89], "LDA": [1.59, 1.57]}}, "soft_mode_along_a_b_c_per_cm": {"r²SCAN+rVV10": [153, 263, 318], "PBEsol": [134, 140, 307], "LDA": [159, 261, 318]}, "its_share_of_the_ions'_permittivity": {"r²SCAN+rVV10": [0.13, 0.46, 0.37], "PBEsol": [0.14, 0.1, 0.31], "LDA": [0.13, 0.47, 0.31]}, "the_cell's_lowest_and_highest_optical_vibration_per_cm": {"PBEsol": [60, 837]}, "gap_eV": {"r²SCAN+rVV10": 2.62, "PBEsol": 2.25, "LDA": 2.21, "HSE06": 3.66, "dielectric-dependent hybrid": 3.68}, "dielectric-dependent_hybrid's_share_of_exact_exchange": 0.164, "space_group": {"r²SCAN+rVV10": "Cm, whose arrangement is itself polar", "PBEsol": "Cm, whose arrangement is itself polar", "LDA": "Cm, whose arrangement is itself polar"}, "a_b_c_A": {"r²SCAN+rVV10": [3.776, 3.76, 9.649], "PBEsol": [3.775, 3.755, 9.71], "LDA": [3.744, 3.725, 9.622]}, "angles_deg": {"r²SCAN+rVV10": [90.0, 89.8, 90.0], "PBEsol": [90.0, 89.8, 90.0], "LDA": [90.0, 89.8, 90.0]}, "volume_per_formula_unit_A3": {"r²SCAN+rVV10": 34.24, "PBEsol": 34.41, "LDA": 33.55}, "mean_polar_shift_of_Ti_along_a_b_c_A": {"r²SCAN+rVV10": [0.007, 0.0, -0.024], "PBEsol": [0.006, 0.0, -0.024], "LDA": [0.008, 0.0, -0.023]}, "polarisation_of_the_ions'_shifts_by_formal_charges_uC_per_cm2": {"r²SCAN+rVV10": 1.9, "PBEsol": 2.1, "LDA": 2.0}, "what_explains_them_in_r²SCAN+rVV10": {"by_element": {"Ti": {"mean_bond_A": 1.943, "shortest_bond_A": 1.862, "coordination": 5.9, "largest_shift_A": 0.09, "mean_PBEsol_born_charge_along_a_b_c_e": [6.11, 6.27, 5.39]}, "Ga": {"mean_bond_A": 1.969, "shortest_bond_A": 1.924, "coordination": 5.9, "largest_shift_A": 0.05, "mean_PBEsol_born_charge_along_a_b_c_e": [4.32, 4.2, 3.76]}, "Mo": {"mean_bond_A": 1.901, "shortest_bond_A": 1.865, "coordination": 5.9, "largest_shift_A": 0.02, "mean_PBEsol_born_charge_along_a_b_c_e": [6.91, 6.72, 7.01]}, "O": {"largest_shift_A": 0.07, "mean_PBEsol_born_charge_along_a_b_c_e": [-2.88, -2.91, -2.59]}}, "framework's_bonds": {"ideal": 48, "lost": 0, "new": 0}, "valence_edge": {"over_the_mean_potential_at_the_oxygen_cores_eV": 122.43, "elements'_shares": {"O": 0.96}}, "conduction_edge": {"over_the_mean_potential_at_the_oxygen_cores_eV": 125.05, "elements'_shares": {"Ti": 0.49, "Mo": 0.34, "O": 0.13}}}, "changes": {"from": "anatase TiO₂, stress-free", "1000 over the mean static permittivity": {"r²SCAN+rVV10": 7.6, "PBEsol": 7.4, "LDA": 9.1, "methods_agree_on_the_sign": "yes"}, "the permittivity between fields of ±1 MV/cm along the most polarisable axis": {"r²SCAN+rVV10": -15.4, "PBEsol": -17.3, "LDA": -16.3, "methods_agree_on_the_sign": "yes"}, "the gap, in eV": {"r²SCAN+rVV10": 0.07, "PBEsol": 0.11, "LDA": 0.1, "HSE06": -0.03, "dielectric-dependent hybrid": 0.18, "methods_agree_on_the_sign": "no"}}, "r²SCAN+rVV10_structure": {"cell_A": [[3.776, 3.76, 0.007], [3.776, -3.76, 0.007], [-0.019, 0.0, -9.649]], "fractional_positions": {"Ti": "0.0091 0.5091 0.4939; 0.2525 0.2468 0.2527; 0.0032 0.9923 0.0059; 0.7468 0.7525 0.2527; 0.4923 0.5032 0.0059", "Ga": "0.4934 0.9934 0.4978; 0.2543 0.7543 0.7477", "Mo": "0.7518 0.2518 0.7479", "O": "0.0037 0.5037 0.2922; 0.9938 0.4938 0.7099; 0.9967 0.0084 0.7939; 0.5010 0.0010 0.2885; 0.2473 0.2504 0.0423; 0.2460 0.2473 0.4543; 0.5089 0.0089 0.7080; 0.0005 0.9992 0.2059; 0.2459 0.7459 0.5484; 0.2496 0.7496 0.9527; 0.5084 0.4967 0.7939; 0.7522 0.2522 0.5479; 0.7504 0.7473 0.0423; 0.7473 0.7460 0.4543; 0.7457 0.2457 0.9549; 0.4992 0.5005 0.2059"}}, "run_times": ["a search with the learned potential PET-MAD (24 atoms): 86 s on 16 vCPUs (Intel Xeon).", "a search with the learned potential PET-MAD (24 atoms): 128 s on 32 vCPUs (Intel Xeon).", "PBEsol relaxation in VASP, 3 runs (24 atoms): 103 to 163 s each on 16 vCPUs (AMD EPYC, Intel Xeon).", "PBEsol forces on displaced atoms in VASP, 4 runs (24 atoms): 847 to 1,255 s each on 16 vCPUs (AMD EPYC, Intel Xeon).", "r²SCAN+rVV10 relaxation in VASP (24 atoms): 943 s on 16 vCPUs (AMD EPYC).", "PBEsol permittivity and Born charges by perturbation theory in VASP, 2 runs (24 atoms): 523 to 698 s each on 16 vCPUs (AMD EPYC).", "r²SCAN+rVV10 forces on displaced atoms in VASP, 4 runs (24 atoms): 529 to 1,721 s each on 16 vCPUs (AMD EPYC, Intel Xeon).", "r²SCAN+rVV10 forces on a crystal that slides across the grid in VASP, 3 runs (24 atoms): 235 to 1,509 s each on 16 vCPUs (AMD EPYC, Intel Xeon).", "r²SCAN+rVV10 relaxation under constant forces in VASP, 2 runs (24 atoms): 630 to 746 s each on 16 vCPUs (Intel Xeon).", "r²SCAN+rVV10 levels on a fine mesh in VASP (24 atoms): 578 s on 16 vCPUs (AMD EPYC).", "PBEsol relaxation under constant forces in VASP, 2 runs (24 atoms): 120 to 219 s each on 16 vCPUs (AMD EPYC).", "PBEsol levels on a fine mesh in VASP, 2 runs (24 atoms): 220 to 377 s each on 16 vCPUs (AMD EPYC).", "LDA relaxation in VASP (24 atoms): 219 s on 16 vCPUs (AMD EPYC).", "LDA forces on displaced atoms in VASP, 4 runs (24 atoms): 85 to 741 s each on 16 vCPUs (AMD EPYC, Intel Xeon).", "LDA permittivity and Born charges by perturbation theory in VASP (24 atoms): 462 s on 16 vCPUs (Intel Xeon).", "LDA relaxation under constant forces in VASP, 2 runs (24 atoms): 151 to 164 s each on 16 vCPUs (AMD EPYC).", "LDA levels on a fine mesh in VASP (24 atoms): 226 s on 16 vCPUs (Intel Xeon).", "HSE06 single point in VASP (24 atoms): 729 s on 32 vCPUs (AMD EPYC).", "dielectric-dependent hybrid single point in VASP (24 atoms): 500 s on 32 vCPUs (Intel Xeon)."]}